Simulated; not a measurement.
{"formula": "CuCd(SeO3)2", "space_group": "P2_1/c", "property": "the band gap in LAK, TASK, mTASK or HLE17, semilocal stand-ins for a hybrid", "method": {"name": "a meta-GGA made for gaps, starting from the crystal as relaxed in r²SCAN", "program": "VASP 6.6.1", "settings": {"functional": "TASK"}, "run_in": "TASK", "in_general": "Each meta-GGA is self-consistent on the ground state's structure and magnetic order, without spin–orbit coupling. Against measured gaps, our mean signed errors for s–p semiconductors and for insulators over 4.5 eV were: TASK +0.1 and −0.5 eV, mTASK +0.4 and +0.5, LAK −0.2 and −2.4, HLE17 −0.3 and −1.7, and r²SCAN −0.6 and −2.5. All were low for oxides with empty d shells, and TASK averaged −0.7 in oxides and fluorides. VASP gives the levels, and our own scripts find the band edges. Any check in GPAW calls Libxc through a wrapper of our own for LAK and HLE17, and makes some of its PAW files afresh."}, "structure": {"cell": {"a": 7.495, "b": 10.497, "c": 7.285, "beta": 93.77}, "sites": [["Cu", "4e", 0.1842, 0.0837, 0.4755], ["Cd", "4e", 0.241, 0.0466, 0.0173], ["Se", "4e", 0.0657, 0.7217, 0.7471], ["Se", "4e", 0.4437, 0.6044, 0.1962], ["O", "4e", 0.0417, 0.6244, 0.9314], ["O", "4e", 0.0422, 0.6135, 0.5718], ["O", "4e", 0.141, 0.2063, 0.2726], ["O", "4e", 0.2842, 0.0134, 0.7101], ["O", "4e", 0.3678, 0.012, 0.3315], ["O", "4e", 0.4797, 0.633, 0.4236]], "relaxed_in": "r²SCAN", "starting_structure": "a measured one from the Crystallography Open Database"}, "values": {"band_gap_in_TASK_in_eV": 1.69, "excess_of_the_least_direct_gap_over_the_band_gap_in_TASK_in_eV": 0}, "notes_on_the_results": {"notes": ["Band gap in TASK, by VASP, on the structure and in the magnetic order that r²SCAN gave: 1.69 eV, direct. That is in the zone of the magnetic cell, which is twice as large as the crystal's primitive cell and folds its bands.", "Band gap in r²SCAN itself, by our DFT code in the ground state: 1.74 eV, direct.", "Moments within atomic spheres in TASK: Cu 0.69 μB (r²SCAN has 0.68)."]}, "run_times": {"this_calculation": ["VASP, TASK ground state and band-edge search, including its r²SCAN start (80 atoms, 12 k-points, spin-polarised): 2.7 h on 60 vCPUs (Intel Xeon)."]}}